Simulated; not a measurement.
{"formula": "Ti3MnIr2", "space_group": "P4/mmm", "property": "relaxed structure and formation energy", "method": {"name": "r²SCAN", "program": "dft", "known_error": "On alloys and other crystals with few anions or none in our tests, it missed measured formation enthalpies by 0.05 eV per atom and volumes by 1.5% on average. Its competing phases and elements may have used any of our builds. Put on one zero, their energies agreed within 0.13 meV per atom in nine of ten, but about one magnetic run in fifty ended in another state."}, "notes": ["A learned potential took the relaxation's first steps, and DFT finished it. No distortion of lower symmetry was looked for, except any that an order of spins or orbitals brings, so the crystal may be unstable against one.", "The values with spin–orbit coupling rest on a further run, with no atom moved. All the others leave it out.", "The hull is built from a list of measured and predicted phases of these elements, in the same method. Most of those were relaxed by a learned potential and then loosely by DFT, which in a few left the potential's cell as it was.", "In our tests the cohesive energies of 22 transition metals missed by 0.4 eV per atom on average, and a compound carries its elements' errors in proportion.", "The states at the Fermi level are averaged over about 0.1 eV.", "A label such as Ti1 counts that element's sites, in the structure's order.", "The formation energy is relative to ω-Ti (lower in r²SCAN than its usual form), antiferromagnetic δ-Mn (lower in r²SCAN than its usual form) and fcc Ir.", "Our list of phases has no other structure of this formula, so none was compared."], "values": {"formation_energy_eV_per_atom": -0.726, "energy_above_hull_meV_per_atom": 48, "cohesive_energy_eV_per_atom": 5.98, "band_gap_eV": 0.0, "states_at_fermi_level_per_eV_per_atom": 0.75, "unenhanced_sommerfeld_coefficient_mJ_per_K2_per_mol_of_atoms": 1.77, "density_g_per_cm3": 11.37, "volume_Å3_per_atom": 14.19, "magnetic_order": "none", "formation_energy_with_spin_orbit_eV_per_atom": -0.723, "band_gap_with_spin_orbit_eV": 0.0, "states_at_fermi_level_with_spin_orbit_per_eV_per_atom": 0.76, "dimensions_of_bonding": 3, "is_polar": false, "nearest_neighbours_Å": {"Ti–Mn": 2.57, "Ti–Ir": 2.66}, "neighbours": {"Ti1": "8 Ir at 2.66 Å and 6 Ti (4 at 3.05 and 2 at 3.18 Å)", "Ti2": "4 Mn at 2.57 Å, 4 Ir at 2.70 Å and 6 Ti (1 at 2.80, 4 at 3.05 and 1 at 3.18 Å)", "Mn": "8 Ti at 2.57 Å, 2 Ir at 3.03 Å and 4 Mn at 3.05 Å", "Ir": "8 Ti (4 at 2.66 and 4 at 2.70 Å), 1 Mn at 3.03 Å and 5 Ir (4 at 3.05 and 1 at 3.11 Å)"}, "lowest_mixture_of_other_formulas": [{"formula": "Ti2MnIr", "space_group": "Fm-3m", "share_of_atoms": 0.667, "formation_energy_eV_per_atom": -0.682, "structure_is_from": "the Materials Project"}, {"formula": "TiIr", "space_group": "Cmmm", "share_of_atoms": 0.333, "formation_energy_eV_per_atom": -0.957, "structure_is_from": "OQMD"}], "energy_above_that_mixture_meV_per_atom": 48}, "structure": {"cell": {"a": 3.049, "c": 9.163}, "sites": [["Ti", "1a", 0, 0, 0], ["Ti", "2g", 0, 0, 0.347], ["Mn", "1d", 0.5, 0.5, 0.5], ["Ir", "2h", 0.5, 0.5, 0.1695]], "relaxed_in": "r²SCAN", "before_relaxation": {"source": "a calculated one from the Alexandria database", "space_group": "P4/mmm", "cell": {"a": 3.075, "c": 9.156}, "sites": [["Ti", "1a", 0, 0, 0], ["Ti", "2g", 0, 0, 0.3461], ["Mn", "1d", 0.5, 0.5, 0.5], ["Ir", "2h", 0.5, 0.5, 0.1693]]}}, "notes_on_the_results": {"notes": ["No lower state came from starting with parallel or opposed spins. The first, coarse run had moments, which died in the relaxation."]}, "run_times": {"relaxation_and_ground_state": ["The learned potential PET-OMat, first guess at the structure, which DFT may not use (6 atoms): 12 s on 4 vCPUs (AMD EPYC).", "r²SCAN single point, 24 runs: from 7 s (6 atoms, 384 k-points, light settings) to 80 s (12 atoms, 200 k-points, spin-polarised, light settings) on 4 vCPUs (AMD EPYC), summing to 8.4 min.", "r²SCAN single point (24 atoms, 96 k-points, spin-polarised, light settings): 28 s on 16 vCPUs (AMD EPYC).", "r²SCAN relaxation, 5 runs (6 atoms): from 13 s (432 k-points, spin-polarised, 6 steps) to 18 s (384 k-points, spin-polarised, 11 steps) on 16 vCPUs (AMD EPYC), summing to 75 s.", "r²SCAN single point, 3 runs (6 atoms, spin-polarised, light settings): from 21 s (324 k-points) to 28 s (400 k-points) on 4 vCPUs (AMD EPYC), summing to 72 s.", "r²SCAN single point with band energies (6 atoms, 486 k-points, bands at 234 k-points): 12 s on 4 vCPUs (AMD EPYC).", "r²SCAN single point with density of states (6 atoms, 200 k-points, 1,600-point k-mesh for the density of states): 11 s on 4 vCPUs (AMD EPYC).", "r²SCAN+SOC single point with density of states (6 atoms, 200 k-points, 1,600-point k-mesh for the density of states): 14 s on 16 vCPUs (AMD EPYC).", "Together these used 72 vCPU-minutes."]}}